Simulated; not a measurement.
{"formula": "Cu(OH)F", "space_group": "P2_1/c", "property": "band gap and magnetic moments under pressure", "method": {"name": "r²SCAN+rVV10, from cells of slightly less and more volume with the shape and atoms relaxed, at 0 K", "program": "dft", "known_error": "In our tests of r²SCAN on nine mostly stiff crystals without moments, the gap's dE/d ln V was on average 1.0 eV from the measured one and its dE/dP 7 meV per GPa, though a soft crystal's error per GPa can be many times that, and those tests say nothing of a magnet's slopes."}, "notes": ["Its molecules, chains or layers are only weakly bound to one another, so the modulus, and any slope per GPa, is rough.", "The remaining notes are on the crystal's structure and ground state.", "Without a U, the gap in r²SCAN+rVV10 of a compound with moments on an open d shell can be several times too narrow.", "r²SCAN+rVV10 can choose the wrong magnetic order, or give one to a crystal that really has none."], "caution": "Some of these results are doubtful; see the notes after them.", "structure": {"cell": {"a": 5.039, "b": 6.309, "c": 5.291, "beta": 113.61}, "sites": [["Cu", "4e", 0.01, 0.1208, 0.2428], ["O", "4e", 0.174, 0.6383, 0.6613], ["H", "4e", 0.3891, 0.6368, 0.7494], ["F", "4e", 0.2722, 0.1127, 0.6275]], "relaxed_in": "r²SCAN+rVV10", "starting_structure": "a measured one from the Crystallography Open Database"}, "values": {"gap_slope_with_pressure_meV_per_GPa": 5.0, "gap_slope_with_log_volume_eV": -0.42, "least_direct_gap_slope_with_log_volume_eV": -0.15, "log_moment_slope_with_log_volume": 0.15, "hydrostatic_bulk_modulus_GPa": 82.5}, "ground_state": {"method": "r²SCAN+rVV10", "program": "dft", "energy_above_hull_meV_per_atom": 5, "band_gap_eV": 1.49, "magnetic_order": "antiferromagnetic"}, "notes_on_the_results": {"notes": ["With 2% less and more volume (steps of 0.02 in ln V), and the shape and atoms relaxed, in the same magnetic order, the pressure changes by +1.75 and −1.55 GPa, which is a bulk modulus of 82.5 GPa. Each 1% of volume changes a by 0.35%, b by 0.44% and c by 0.27%, and the angles too.", "The r²SCAN+rVV10 gap changes by +8 meV when squeezed and by −8 meV when stretched, so dE/d ln V is −0.42 eV and dE/dP is 5.0 meV per GPa.", "The least direct gap changes by +3 meV when squeezed and by −3 meV when stretched, so its dE/d ln V is −0.15 eV and its dE/dP is 1.8 meV per GPa.", "The integral of the spin density's size, which is 0.24 μB per atom, changes by −0.30% when squeezed and by +0.29% when stretched, so d ln m/d ln V is 0.15.", "A slope of under 1 eV in the volume is within the method's error, so even its sign is unsure.", "The remaining notes are on the crystal's structure and ground state.", "The crystal lies 5 meV per atom above another structure of this formula, one from our own calculations in space group P2_12_12_1."]}, "run_times": {"this_property": ["r²SCAN+rVV10 relaxation in a fixed cell, 9 runs (16 atoms, 240 k-points, spin-polarised): from 30 s (1 step) to 75 s (5 steps) on 16 vCPUs (AMD EPYC), summing to 7.5 min.", "r²SCAN+rVV10 single point with band energies, 3 runs (16 atoms, 240 k-points, bands at 71 k-points, spin-polarised): 25 to 30 s each on 16 vCPUs (AMD EPYC), summing to 81 s.", "Together these used 2.4 vCPU-hours."]}}